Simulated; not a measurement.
{"formula": "AgRhF6", "space_group": "P-1", "property": "relaxed structure and formation energy", "method": {"name": "r²SCAN", "program": "dft", "known_error": "On oxides and halides in our tests, it missed measured formation enthalpies by 0.07 eV per atom and volumes by 1% on average. Its competing phases and elements may have used any of our builds. Put on one zero, their energies agreed within 0.13 meV per atom in nine of ten, but about one magnetic run in fifty ended in another state."}, "notes": ["A learned potential took the relaxation's first steps, and DFT finished it. No distortion of lower symmetry was looked for, except any that an order of spins or orbitals brings, so the crystal may be unstable against one.", "The hull is built from a list of measured and predicted phases of these elements, in the same method. Most of those were relaxed by a learned potential and then loosely by DFT, which in a few left the potential's cell as it was.", "In our tests the cohesive energies of 22 transition metals missed by 0.4 eV per atom on average, and a compound carries its elements' errors in proportion.", "A label such as F1 counts that element's sites, in the structure's order.", "The formation energy is relative to fcc Ag, fcc Rh and F₂ molecules.", "The calculation leaves out spin–orbit coupling, which is strong on Rh, and can change or remove the moments, and with them the order and any gap.", "r²SCAN can choose the wrong magnetic order, or give one to a crystal that really has none."], "caution": "Some of these results are doubtful; see the notes after them.", "values": {"formation_energy_eV_per_atom": -1.589, "energy_above_hull_meV_per_atom": 0, "cohesive_energy_eV_per_atom": 3.29, "band_gap_eV": 0.11, "gap_is_direct": false, "least_direct_gap_eV": 0.17, "density_g_per_cm3": 5.01, "volume_Å3_per_atom": 13.45, "magnetic_order": "ferromagnetic", "kind_of_order_is_decided_in_this_method": true, "net_moment_μB_per_formula_unit": 2.0, "dimensions_of_bonding": 3, "is_polar": false, "nearest_neighbours_Å": {"Rh–F": 1.88, "Ag–F": 2.15}, "neighbours": {"Ag": "6 F (2 at 2.15, 2 at 2.20 and 2 at 2.40 Å) [AgF₆ octahedron, uneven bonds, angles 85 to 95°]", "Rh": "6 F (2 at 1.88, 2 at 1.90 and 2 at 1.93 Å) [RhF₆ octahedron]", "F1": "1 Rh at 1.88 Å and 1 Ag at 2.40 Å (Rh–F–Ag 134°)", "F2": "1 Rh at 1.90 Å and 1 Ag at 2.20 Å (Rh–F–Ag 134°)", "F3": "1 Rh at 1.93 Å and 1 Ag at 2.15 Å (Rh–F–Ag 129°)"}, "shortest_distances_of_other_pairs_Å": {"Ag–Rh": 3.68}, "lowest_mixture_of_other_formulas": [{"formula": "AgRhF7", "space_group": "Pnma", "share_of_atoms": 0.562, "formation_energy_eV_per_atom": -1.49, "structure_is_by_analogy": true}, {"formula": "RhF3", "space_group": "R-3c", "share_of_atoms": 0.25, "formation_energy_eV_per_atom": -1.811, "structure_is_from": "the Materials Project"}, {"formula": "AgF2", "space_group": "Pbca", "share_of_atoms": 0.188, "formation_energy_eV_per_atom": -1.328, "structure_is_from": "the Materials Project"}], "energy_above_that_mixture_meV_per_atom": -49}, "structure": {"cell": {"a": 4.984, "b": 5.033, "c": 5.552, "alpha": 113.66, "beta": 91.42, "gamma": 118.77}, "sites": [["Ag", "1a", 0, 0, 0], ["Rh", "1f", 0.5, 0, 0.5], ["F", "2i", 0.1223, 0.5743, 0.2773], ["F", "2i", 0.2676, 0.1524, 0.7212], ["F", "2i", 0.4355, 0.173, 0.2643]], "relaxed_in": "r²SCAN", "before_relaxation": {"source": "a calculated one from the Materials Cloud three-dimensional crystals database, as copied in the data set Massive Atomic Diversity", "space_group": "R-3", "cell": {"a": 5.104, "c": 14.553}, "sites": [["Ag", "3a", 0, 0, 0], ["Rh", "3b", 0, 0, 0.5], ["F", "18f", 0.011, 0.3082, 0.4241]]}}, "notes_on_the_results": {"notes": ["The crystal's relaxation began in space group R-3 with 8 atoms in the primitive cell, and didn't keep that symmetry.", "Through its 6 F, Ag shares corners with 6 Rh. Through its 6 F, Rh shares corners with 6 Ag.", "Another structure of this formula, one from Alexandria in space group R-3, lies 4 meV per atom above the crystal, which counts as a tie, and has nearly the same volume.", "The band gap is indirect, from a point near k = (0.36, 0.06, 0.27) to a point near k = (0.11, 0.12, −0.55). Both edges of the gap belong to the minority spin. The least direct gap within one spin lies at a point near k = (0.13, 0.13, −0.56). Here k is in the reciprocal axes of the conventional cell.", "Without a U, the gap in r²SCAN of a compound with moments on an open d shell can be several times too narrow."]}, "run_times": {"relaxation_and_ground_state": ["r²SCAN single point, 6 runs (8 atoms): from 8 s (98 k-points, spin-polarised) to 17 s (392 k-points, spin-polarised, light settings) on 4 vCPUs (AMD EPYC), summing to 73 s.", "r²SCAN single point, 13 runs (spin-polarised): from 8 s (16 atoms, 160 k-points, light settings) to 35 s (16 atoms, 200 k-points, light settings) on 16 vCPUs, summing to 3.7 min.", "r²SCAN relaxation, 5 runs (spin-polarised): from 7 s (8 atoms, 432 k-points, 6 steps) to 85 s (32 atoms, 96 k-points, 14 steps) on 16 vCPUs (AMD EPYC), summing to 3.5 min.", "r²SCAN single point (8 atoms, 320 k-points, spin-polarised, light settings): 29 s on 4 vCPUs (AMD EPYC).", "r²SCAN single point, 3 runs (spin-polarised, light settings): from 7 s (8 atoms, 196 k-points) to 39 s (32 atoms, 100 k-points) on 16 vCPUs, summing to 58 s.", "r²SCAN single point with band energies, 3 runs (8 atoms, 432 k-points, spin-polarised): from 17 s (bands at 60 k-points) to 29 s (bands at 604 k-points) on 16 vCPUs (AMD EPYC), summing to 63 s.", "Together these used 2.6 vCPU-hours."]}}